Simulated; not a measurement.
{"material": "amorphous Si₉₀Li₅Ti₅ oxide", "family": "silicate glasses and oxynitrides", "design": {"base": "Si", "second": "Ti", "second_percent": 5, "third": "Li", "third_percent": 5, "fourth": null, "fourth_percent": 0, "nitrogen": 0}, "nominal_atomic_percent": {"Li": 1.71, "O": 65.81, "Si": 30.77, "Ti": 1.71}, "method": "One cell of this glass, which learned potentials quenched from the melt and DFT then relaxed. One cell's values scatter about the glass's. Springs kept the hot anions from pairing. So fast a quench leaves more disorder than a real glass has, and the composition may really crystallise or unmix. VASP then calculated the cells in r²SCAN+rVV10 at one k-point, without spin. A cell counts as relaxed if no force is over 0.15 eV/Å. A learned potential proposes how the ions follow a strain or a field, and directions in which it slides are pinned. That can leave one cell's modulus a fifth too high. The moduli are Voigt's averages, an upper bound. Neighbours are counted within 1.32 times the cation's usual distance to its three nearest anions, and their means are over the cations. The mean bond length averages each kind of bond's median. The formation energy is from the elements' crystals and molecules, whose runs had their own cutoff and k-meshes, with no correction. The electrons' responses are plain r²SCAN's. The spectrum is of independent electrons on a finer mesh, with the empty bands raised by HSE06's shift. Tauc's line is fitted where α is 30,000 to 100,000 per cm, and no gap is given where it ends well below the cells' lowest transitions. The index is at 633 nm, from ε∞ in a finite field, with that spectrum's dispersion.", "check_against_measurements": {"summary": "Against measurements on dense films and bulk glasses of oxides and oxynitrides, this method's mean error, and its root-mean-square error in a change, were: density 1% low and 5% (45 cases); Young's modulus 18% low and 21% (29 cases); index 1% high and 3% (34 cases); dielectric constant κ 3% low and 37% (76 cases); Tauc gap 13% low and 23% (31 cases, and 1 with no value). Over amorphous materials of all sorts, they were 1% high and 2% for 50 bond lengths, and 1% high and 13% for 53 coordination numbers. No formation energy or thermal conductivity was compared.", "properties": {"density": {"bar": "met", "least_change_taken_as_resolved": "12%"}, "Young's modulus": {"bar": "missed, with an error in a change of 21% (23% among films), against a bar of 11% and 64% for predicting no change", "least_change_taken_as_resolved": "26%"}, "refractive index": {"bar": "missed, with an error in a change of 4.1% among films, against a bar of 3.5% and 19% for predicting no change", "least_change_taken_as_resolved": "7%"}, "dielectric constant κ": {"bar": "missed, with an error in a change of 37% (45% among films), against a bar of 15% and 90% for predicting no change", "least_change_taken_as_resolved": "57%"}, "Tauc gap": {"bar": "missed, with an error in a change of 23%, against a bar of 9% and 39% for predicting no change", "least_change_taken_as_resolved": "26%"}, "mean bond length": {"bar": "missed, with an error in a change of 2.7% among films, against a bar of 2% and 22% for predicting no change", "least_change_taken_as_resolved": "4%"}, "mean coordination number": {"bar": "missed, with an error in a change of 13% (15% among films), against a bar of 10% and 69% for predicting no change", "least_change_taken_as_resolved": "17%"}}}, "atoms_in_the_cell": {"Li": 2, "O": 67, "Si": 31, "Ti": 2}, "density_g_per_cm3": 2.381, "youngs_modulus_gpa": 78.049, "mean_coordination": 3.971, "mean_bond_length_angstrom": 1.652, "formation_energy_ev_per_atom": -2.957, "static_dielectric_constant": 4.496, "refractive_index": 1.523, "bulk_modulus_gpa": 48.276, "shear_modulus_gpa": 31.713, "electronic_dielectric_constant": 2.289, "hse06_gap_between_levels_at_gamma_ev": 5.084, "failures": [], "structure_from_the_learned_potential": {"cubic_cell_side_angstrom": 11.266, "positions_angstrom": {"Li": [[9.456, 3.784, 8.337], [10.29, 2.017, 6.89]], "O": [[3.841, 3.968, 6.072], [7.281, 1.084, 7.457], [4.569, 10.529, 10.541], [9.662, 4.307, 10.53], [2.035, 5.626, 5.437], [7.91, 10.11, 5.559], [3.524, 3.136, 8.53], [0.353, 0.01, 7.873], [2.088, 7.547, 9.452], [8.708, 7.629, 5.451], [5.507, 4.125, 10.054], [4.594, 6.661, 9.954], [9.108, 10.632, 8.235], [3.555, 2.66, 11.086], [11.089, 6.235, 0.513], [9.047, 9.254, 3.379], [0.11, 11.019, 1.386], [4.845, 1.696, 6.753], [0.475, 10.304, 3.72], [6.623, 10.028, 3.264], [10.739, 3.68, 1.548], [4.248, 5.034, 0.777], [5.264, 1.466, 9.436], [3.343, 11.162, 8.354], [1.737, 2.314, 1.776], [4.726, 9.479, 1.506], [11.084, 8.374, 1.914], [10.974, 8.738, 8.702], [2.202, 9.519, 2.029], [6.184, 0.589, 0.904], [5.334, 9.665, 5.735], [1.792, 0.747, 10.916], [7.824, 0.56, 10.136], [7.497, 5.491, 6.337], [9.487, 3.606, 6.273], [8.409, 2.326, 0.728], [8.895, 6.64, 1.837], [3.259, 5.813, 7.875], [10.46, 9.529, 5.738], [10.764, 5.836, 5.769], [10.755, 1.863, 11.037], [8.822, 6.885, 10.562], [1.985, 4.835, 2.14], [6.871, 3.097, 5.767], [4.409, 6.577, 5.734], [4.313, 5.698, 3.277], [11.002, 6.175, 9.179], [4.065, 8.256, 3.658], [8.46, 11.003, 1.455], [6.576, 6.187, 0.346], [5.799, 10.243, 8.252], [9.447, 1.994, 8.533], [2.238, 1.848, 6.608], [3.112, 7.205, 1.498], [1.086, 7.325, 7.151], [0.427, 3.469, 3.879], [10.803, 10.664, 10.253], [8.588, 4.483, 4.122], [6.416, 7.111, 4.417], [4.151, 8.315, 7.905], [7.518, 8.611, 1.132], [6.615, 7.858, 7.062], [1.865, 10.122, 5.932], [6.319, 0.738, 4.932], [0.991, 7.928, 4.685], [10.931, 5.979, 3.193], [3.7, 0.619, 1.457]], "Si": [[9.843, 3.044, 0.349], [0.228, 0.453, 11.213], [0.678, 9.473, 5.064], [5.474, 9.001, 7.239], [7.739, 0.829, 0.464], [4.812, 6.93, 4.214], [3.539, 7.112, 8.811], [0.648, 7.443, 8.679], [6.486, 10.415, 4.838], [2.698, 1.613, 0.689], [3.592, 2.671, 6.982], [7.269, 7.002, 5.83], [9.065, 9.134, 5.016], [10.605, 10.3, 8.71], [3.383, 5.485, 6.301], [0.62, 9.75, 2.22], [4.789, 11.197, 9.105], [10.133, 5.902, 10.527], [10.522, 6.849, 1.919], [7.891, 7.097, 0.644], [8.094, 4.13, 5.641], [7.91, 9.709, 2.291], [8.404, 0.811, 8.617], [4.495, 2.857, 9.793], [4.841, 10.938, 0.81], [5.266, 5.52, 10.899], [6.38, 1.657, 6.26], [0.85, 6.677, 5.707], [3.523, 8.626, 2.165], [0.924, 3.599, 2.34], [3.357, 5.664, 1.951]], "Ti": [[10.394, 4.691, 4.404], [2.011, 0.134, 7.2]]}}, "structure_relaxed_by_dft": {"cubic_cell_side_angstrom": 11.27, "positions_angstrom": {"Li": [[9.463, 3.791, 8.342], [10.325, 2.024, 6.891]], "O": [[3.83, 3.967, 6.076], [7.273, 1.083, 7.465], [4.565, 10.536, 10.549], [9.682, 4.309, 10.537], [2.038, 5.642, 5.428], [7.904, 10.099, 5.566], [3.51, 3.12, 8.53], [0.347, 0.011, 7.868], [2.088, 7.564, 9.45], [8.724, 7.625, 5.455], [5.501, 4.127, 10.043], [4.596, 6.668, 9.953], [9.098, 10.63, 8.234], [3.557, 2.651, 11.089], [11.099, 6.243, 0.52], [9.057, 9.259, 3.384], [0.1, 11.021, 1.387], [4.84, 1.693, 6.748], [0.484, 10.319, 3.727], [6.63, 10.03, 3.265], [10.748, 3.682, 1.558], [4.246, 5.038, 0.769], [5.271, 1.468, 9.43], [3.345, 11.174, 8.353], [1.741, 2.315, 1.784], [4.728, 9.478, 1.511], [11.079, 8.382, 1.926], [10.976, 8.747, 8.704], [2.199, 9.522, 2.031], [6.189, 0.584, 0.899], [5.328, 9.672, 5.737], [1.793, 0.738, 10.926], [7.83, 0.567, 10.138], [7.491, 5.495, 6.335], [9.491, 3.623, 6.285], [8.42, 2.326, 0.733], [8.902, 6.631, 1.839], [3.252, 5.82, 7.875], [10.465, 9.539, 5.746], [10.769, 5.829, 5.777], [10.765, 1.867, 11.042], [8.834, 6.884, 10.57], [1.99, 4.837, 2.149], [6.875, 3.098, 5.777], [4.419, 6.574, 5.736], [4.329, 5.707, 3.271], [11.014, 6.181, 9.183], [4.058, 8.261, 3.668], [8.467, 11.004, 1.452], [6.579, 6.188, 0.34], [5.805, 10.248, 8.258], [9.457, 1.99, 8.531], [2.223, 1.843, 6.599], [3.11, 7.209, 1.503], [1.081, 7.339, 7.145], [0.431, 3.468, 3.892], [10.798, 10.676, 10.252], [8.594, 4.473, 4.121], [6.423, 7.13, 4.419], [4.152, 8.321, 7.903], [7.53, 8.609, 1.137], [6.622, 7.868, 7.063], [1.874, 10.112, 5.941], [6.328, 0.737, 4.935], [0.973, 7.932, 4.676], [10.945, 5.979, 3.201], [3.706, 0.618, 1.467]], "Si": [[9.854, 3.046, 0.355], [0.226, 0.451, 11.22], [0.678, 9.479, 5.068], [5.475, 9.007, 7.242], [7.744, 0.829, 0.463], [4.817, 6.937, 4.216], [3.538, 7.12, 8.812], [0.649, 7.453, 8.677], [6.484, 10.416, 4.839], [2.7, 1.609, 0.697], [3.582, 2.664, 6.978], [7.277, 7.01, 5.833], [9.07, 9.136, 5.021], [10.597, 10.306, 8.709], [3.382, 5.49, 6.302], [0.617, 9.759, 2.225], [4.791, 11.201, 9.109], [10.149, 5.906, 10.532], [10.53, 6.852, 1.93], [7.896, 7.094, 0.646], [8.094, 4.134, 5.646], [7.92, 9.712, 2.293], [8.404, 0.811, 8.616], [4.49, 2.855, 9.793], [4.844, 10.938, 0.817], [5.266, 5.523, 10.895], [6.377, 1.657, 6.263], [0.846, 6.684, 5.704], [3.52, 8.631, 2.171], [0.931, 3.6, 2.351], [3.362, 5.666, 1.951]], "Ti": [[10.397, 4.688, 4.41], [2.009, 0.132, 7.199]]}}, "run_times": ["melt and quench on the learned potential PET-MAD-S 1.6 (with VASP's single points, to correct its pressure), 6 runs (99 to 102 atoms): 5,130 to 7,231 s each on 4 vCPUs (AMD EPYC).", "r²SCAN+rVV10 relaxation in VASP, 6 runs (99 to 102 atoms): 412 to 1,888 s each on 16 vCPUs (AMD EPYC).", "r²SCAN response to a field in VASP, 4 runs (99 to 102 atoms): 624 to 1,964 s each on 16 vCPUs (AMD EPYC, Intel Xeon).", "r²SCAN response to a field in VASP (again, by damped steps, as the Born charges had missed their sum rule), 3 runs (99 to 102 atoms): 1,707 to 4,726 s each on 16 vCPUs (AMD EPYC).", "r²SCAN+rVV10 force constants in VASP, 4 runs (99 to 102 atoms): 516 to 1,578 s each on 16 vCPUs (AMD EPYC).", "r²SCAN+rVV10 elastic constants in VASP, 6 runs (99 to 102 atoms): 992 to 1,602 s each on 16 vCPUs (AMD EPYC).", "HSE06 levels in VASP, 4 runs (99 to 102 atoms): 181 to 258 s each on 16 vCPUs (AMD EPYC).", "r²SCAN optical spectrum in VASP, 4 runs (99 to 102 atoms): 594 to 1,040 s each on 16 vCPUs (AMD EPYC)."]}